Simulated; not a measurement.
{"series": "W on B's site in different crystals, at a charge of −1, as a scatterer of heat", "what_changes": "the host, in order of its own conductivity", "about": "These values are gathered from the members' own records, and the series may have further members that aren't given here. A pair of members is compared in the methods that have both. The methods disagree on it if two put it in opposite orders, each by more than any stated margin, and it's otherwise too close to tell if one is within that margin. Signs are counted likewise. A percentage is null where the mean size is within the margin. Agreement between methods doesn't show that they're right.", "quantities": [{"quantity": "the thermal resistivity that 1e20 defects per cm³ add at 300 K, in m K/kW", "methods_and_checks": ["Each value is from VASP's force constants in that method, our T-matrix for one defect, and phono3py's Boltzmann equation, with our own sum over the three lowest branches. HSE06 and PBEsol take part of their force constants from r²SCAN, so the three aren't independent. Scattering by free carriers is left out, and for dopants that give them the measured added resistivity is typically four times r²SCAN's. For other impurities r²SCAN's is typically off by a factor of 1.6, either way. Both missed our pass mark of 1.5. Defects nearly always lower the conductivity, so the tally of signs says little here."], "members": [{"member": "BP", "r²SCAN": 6.84, "HSE06": 6.5, "PBEsol": 6.84}, {"member": "BAs", "note": "It's rough in r²SCAN and PBEsol, for a reason that its own record gives. In r²SCAN the guest has moved 2.0 Å off the site of the B that it replaces, so it isn't a plain substitution, and is more like an interstitial beside a vacancy.", "r²SCAN": 16.3, "PBEsol": 16.3}], "agreement": {"all methods": {"on_each_member's_sign": {"agree": 2, "disagree": 0}, "on_each_pair's_order": {"agree": 1, "disagree": 0}}, "PBEsol against r²SCAN": {"on_each_member's_sign": {"agree": 2, "disagree": 0}, "on_each_pair's_order": {"agree": 1, "disagree": 0}, "mean_difference": 0.0, "mean_absolute_difference_as_percent_of_the_mean_size": 0.0, "mean_absolute_difference_in_changes_between_members_as_percent_of_their_mean_size": 0.0}}}, {"quantity": "the fall in the conductivity, as a mean over directions, at 300 K with 1e20 defects per cm³, in per cent", "methods_and_checks": ["Each value is from VASP's force constants in that method, our T-matrix for one defect, and phono3py's Boltzmann equation, with our own sum over the three lowest branches. HSE06 and PBEsol take part of their force constants from r²SCAN, so the three aren't independent. Scattering by free carriers is left out, and for dopants that give them the measured added resistivity is typically four times r²SCAN's. For other impurities r²SCAN's is typically off by a factor of 1.6, either way. Both missed our pass mark of 1.5. Defects nearly always lower the conductivity, so the tally of signs says little here."], "members": [{"member": "BP", "r²SCAN": 75.5, "HSE06": 76.9, "PBEsol": 76.5}, {"member": "BAs", "note": "It's rough in r²SCAN and PBEsol, for a reason that its own record gives. In r²SCAN the guest has moved 2.0 Å off the site of the B that it replaces, so it isn't a plain substitution, and is more like an interstitial beside a vacancy.", "r²SCAN": 95.9, "PBEsol": 95.3}], "agreement": {"margin": 1.0, "all methods": {"on_each_member's_sign": {"agree": 2, "disagree": 0}, "on_each_pair's_order": {"agree": 1, "disagree": 0}}, "PBEsol against r²SCAN": {"on_each_member's_sign": {"agree": 2, "disagree": 0}, "on_each_pair's_order": {"agree": 1, "disagree": 0}, "mean_difference": 0.2, "mean_absolute_difference_as_percent_of_the_mean_size": 0.9, "mean_absolute_difference_in_changes_between_members_as_percent_of_their_mean_size": 7.8}}}, {"quantity": "the guest's mean stiffness against being moved alone, as a change in per cent from that of the atom that it replaces", "methods_and_checks": ["Each value is from VASP's force constants in that method, our T-matrix for one defect, and phono3py's Boltzmann equation, with our own sum over the three lowest branches. HSE06 and PBEsol take part of their force constants from r²SCAN, so the three aren't independent. Scattering by free carriers is left out, and for dopants that give them the measured added resistivity is typically four times r²SCAN's. For other impurities r²SCAN's is typically off by a factor of 1.6, either way. Both missed our pass mark of 1.5."], "members": [{"member": "BP", "r²SCAN": 70.0, "HSE06": 63.0, "PBEsol": 63.0}, {"member": "BAs", "note": "It's rough in r²SCAN and PBEsol, for a reason that its own record gives. In r²SCAN the guest has moved 2.0 Å off the site of the B that it replaces, so it isn't a plain substitution, and is more like an interstitial beside a vacancy.", "r²SCAN": 67.0, "PBEsol": 71.0}], "agreement": {"margin": 2.0, "all methods": {"on_each_member's_sign": {"agree": 2, "disagree": 0}, "on_each_pair's_order": {"agree": 0, "disagree": 1}}, "PBEsol against r²SCAN": {"on_each_member's_sign": {"agree": 2, "disagree": 0}, "on_each_pair's_order": {"agree": 0, "disagree": 1}, "mean_difference": -1.5, "mean_absolute_difference_as_percent_of_the_mean_size": 8.0, "mean_absolute_difference_in_changes_between_members_as_percent_of_their_mean_size": 366.7}}}]}